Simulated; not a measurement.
{"film": "amorphous InGaZnO₄ of low density (5.24 g/cm³)", "defect": "one added H", "method": "Plane-wave PAW DFT in VASP 6.6.1, with the potentials In_d, Ga_d_GW, Zn, O and H, at 450 eV, in a periodic amorphous cell of about 72 metal atoms, made self-consistent at the one k-point (¼, ¼, ¼). Each run begins with a rough one in PBEsol, which in a charged cell gives a BRMIX warning, as it starts from neutral atoms. Every run is a single point at a structure that r²SCAN relaxed in our DFT code, in a cell that a learned potential had quenched. A defect's structure is a minimum from a search about one site. It needn't be the lowest there, nor its charge the stable one. The cell has one defect for about 100 O, and a uniform background cancels any charge. Its O are matched to the perfect film's by the least movement, which also names any vacant site, and a distance from the defect is from the nearest of that site and its H. r²SCAN and LAK are meta-GGAs, and HSE06 is a screened hybrid. A shift is a core electron's binding energy, as XPS sees it, less its element's mean in the perfect cell. An initial-state shift has no hole, and is that of the depth of r²SCAN's 1s level, for the metals too. A shift with the hole comes from the cost in total energy of taking an electron from one atom's O 1s, In 3d, Ga 2p or Zn 2p shell and out of the cell, while the valence electrons relax, without spin, and the atoms and the other core electrons are held. That cost less the 1s level's depth is set against its mean over eight O, or two atoms of that metal, drawn at random from the perfect cell, and the difference is added to the initial-state shift. A defect's cell is aligned with the perfect one on the levels of the half of the atoms that lie furthest from the defect. The atoms described are any hydroxyl's O, the nearest metal to any H on metal and, where electrons are trapped, the nearby metal or pair of metals whose spheres gain most s electrons in r²SCAN. Beside an H, those must also match the metals that hold the electrons in our DFT code. If that leaves no O or no metal, the most changed one is added, which is that within 4 Å whose 1s level the defect moves most, up or down. In, Ga and Zn count as bonded to O within 2.65, 2.35 and 2.5 Å, and to H within 2.45, 2.2 and 2.25, and H to O within 1.3.", "film's_making": "The film is modelled by 8 cubic, periodic and stoichiometric cells of 168 atoms, with no surface and no hydrogen of their own. A learned potential cooled each from a melt, at 10 K/ps from 1,900 to 700 K, in a swollen box that it then released, which left it less dense, with wider voids. r²SCAN relaxed the cells to zero pressure, though a cube keeps a shear stress of about 1 GPa, and aged them: it put a vacancy (neutral, and +2) or a proton at each O, or a hydride beside each metal atom, relaxed, undid that and relaxed again, and kept any form that was over 0.04 eV lower with no O–O or metal–metal bond. A wider search can still find lower ones. A sputtered or ALD film isn't made so, and its structure may differ.", "known_errors": "An initial-state shift can have the wrong sign beside a defect: in our first 450 or so defects, r²SCAN's hole added 0.4 to 1.0 eV at a hydroxyl, and took 0.3 to 1.0 eV from a metal with trapped electrons, 0.2 ± 0.1 from a hydride's metal and 0.1 ± 0.2 from an O beside a vacancy. Beside a charged defect that was alone, with no free carriers, the shifts would be roughly 0.2 eV higher for each positive charge and lower for each negative one, which can be 100% of them, and that isn't added. The few drawn atoms leave the zero of the shifts with a hole unsure by about 0.04 eV, or 8% of a shift of 0.5 eV. In five defects' cells, a cutoff of 600 eV or four k-points moved r²SCAN's shifts by at most 0.01 eV, or 2% of their mean size. Between gases, such shifts were within about 5% of those of PySCF with all electrons, though each metal had only two or three gases. No larger cell was tried, and no second code has repeated a film.", "lab_check": "Against hydroxyls' measured O 1s shifts in eight crystalline hydroxides and oxyhydroxides, r²SCAN's were 14% (0.16 eV) off on average, mostly too small, which passes our bar of 25%. LAK's and HSE06's were 12% off. In amorphous InGaZnO₄, ZnGa₂O₄ and ZnAl₂O₄, seven separations of O 1s from a metal's line, less the same in that metal's own oxide, were 92% (0.23 eV) off in r²SCAN, which misses that bar, though the sources themselves scatter by 0.1 to 0.3 eV. The shifts of metal–metal bonds in GaSe and InSe had the right sign and were 33% too small, but are too few for a test. No shift at a vacancy or a hydride was checked.", "series": "XPS shifts: added H atoms in amorphous InGaZnO₄ of low density (5.24 g/cm³)", "cell": {"name": "cell 7, site 102", "atoms_with_no_defect": "In24 Ga24 Zn24 O96", "side_Å": 13.43, "film's_density_g/cm³": 5.24}, "charge": "−1", "hydrogen_is": "a hydroxyl", "atoms_within_4_Å_of_the_defect_or_described_below,_by_their_numbers_in_this_cell,_xyz_in_Å": "H 168: 0.00 0.00 0.00; O 165: 0.51 -0.22 -0.80; O 125: -1.00 1.30 1.01; Ga 29: -1.62 1.68 -0.70; Zn 63: 2.24 -0.99 -0.12; Zn 49: -0.79 -1.42 -1.85; O 127: 1.95 -0.04 1.58; In 8: 1.05 1.89 1.40; O 102: -1.53 0.48 -2.17; In 19: 0.56 1.26 -2.76; O 107: -0.31 2.76 -1.48; O 101: -0.50 -3.13 0.73; O 80: 0.62 -2.85 -2.00; O 108: -2.36 -2.35 -1.32; O 89: 3.01 -0.79 -1.91; O 84: 2.41 -2.90 0.26; O 139: 0.60 -0.68 -3.68; Zn 61: 2.17 3.14 -0.56; Ga 39: 0.93 -3.73 -0.41; Ga 26: 1.86 -1.81 -2.90; Zn 70: -2.30 2.13 2.30", "about_this_form": ["Its H is bonded as at charge +1, and metals nearby trap the two further electrons. Except in Ga-rich films with no In, such forms nearly always lie over their site's form at +1 in HSE06, even with the Fermi level at the conduction edge.", "The film doesn't go back once this defect is undone, so its changes include a lasting rearrangement."], "atoms": [{"line": "O 1s of atom 165", "is": "a hydroxyl's O", "neighbours_(and_how_many_O_each_metal_has)": "Zn at 2.01 Å (4 O), Zn at 2.06 Å (5 O), In at 2.45 Å (6 O); H at 0.975 Å", "from_the_defect_Å": 0.98, "in_the_perfect_film": "Zn at 1.87 Å (4 O), In at 2.00 Å (4 O), In at 2.16 Å (6 O)", "moved_from_there_Å": 4.13, "initial-state_shift_in_r²SCAN_eV": 0.12, "of_which_the_change_from_the_perfect_film_eV": 0.73, "shift_with_the_hole_eV": {"r²SCAN": 0.57, "LAK": 0.69, "HSE06": 0.53}}, {"line": "In 3d of atom 8", "is": "a metal with a share of the trapped electrons", "neighbours": "O at 2.13, 2.17 and 2.20 Å; nearest metal Zn at 2.58 Å", "from_the_defect_Å": 2.58, "in_the_perfect_film": "O at 2.00, 2.05, 2.06 and 2.14 Å; nearest metal Zn at 3.19 Å", "moved_from_there_Å": 0.48, "s_electrons_gained_in_r²SCAN": 0.16, "initial-state_shift_in_r²SCAN_eV": 0.17, "of_which_the_change_from_the_perfect_film_eV": 0.15, "shift_with_the_hole_eV": {"r²SCAN": -0.29, "LAK": -0.27, "HSE06": -0.33}}], "other_atoms_within_4_Å": {"columns": "the atom (and its neighbours), its distance from the defect in Å, its initial-state shift in r²SCAN, and the change in that from the perfect film, in eV", "rows": ["O 125 (InGaZn) 1.92 -0.21 -0.34", "Ga 29 (4 O) 2.43 -0.07 -0.15", "Zn 63 (4 O) 2.45 -0.22 -0.39", "Zn 49 (5 O, was 4 O) 2.46 -0.11 -0.76", "O 127 (In2Zn) 2.51 -0.39 -0.20", "O 102 (In2GaZn) 2.70 0.06 -0.70", "In 19 (6 O) 3.08 0.16 -0.26", "O 107 (InGa2) 3.15 -0.01 -0.26", "O 101 (InGa2) 3.26 0.25 -0.09", "O 80 (Ga2Zn) 3.53 -0.29 -0.47", "O 108 (InGaZn) 3.58 -0.30 -0.12", "O 89 (GaZn2) 3.65 -0.44 -0.42", "O 84 (GaZn2) 3.77 -0.53 -0.15", "O 139 (In2GaZn) 3.79 0.04 -0.22", "Zn 61 (3 O, was 4 O) 3.86 0.79 0.68", "Ga 39 (4 O) 3.86 -0.39 -0.18", "Ga 26 (4 O) 3.89 -0.21 -0.20", "Zn 70 (4 O) 3.89 -0.13 0.02"]}, "initial-state_shifts_in_r²SCAN_of_the_cell's_95_O_other_than_a_hydroxyl's": {"mean_change_from_the_perfect_film_of_the_10_within_4_Å_eV": -0.3, "greatest_eV": {"here": 0.81, "at_the_same_sites_in_the_perfect_film": 0.86}, "number_over_+0.8_eV": {"here": 2, "at_the_same_sites_in_the_perfect_film": 1}}, "rough_addition_to_the_shifts_beside_the_defect_if_it_were_alone,_with_no_background_or_free_carriers,_as_a_point_charge_in_the_film's_calculated_static_permittivity_eV": -0.25, "mean_seconds_for_one_hole_on_16_vCPUs,_with_the_last_two_starting_from_r²SCAN's_orbitals": {"the start in PBEsol": 246, "r²SCAN": 370, "LAK": 432, "HSE06": 2562}, "run_times": ["r²SCAN ground state, with core levels and field gradients, in VASP, 2 runs (168 to 169 atoms): 525 to 739 s each on 16 vCPUs (AMD EPYC).", "single points with a core hole in r²SCAN, then LAK, then HSE06, in VASP, 2 runs (169 atoms): 3,117 to 4,106 s each on 16 vCPUs (AMD EPYC).", "LAK ground state, with core levels and field gradients, in VASP (169 atoms): 712 s on 16 vCPUs (Intel Xeon).", "HSE06 ground state, with core levels and field gradients, in VASP (169 atoms): 3,047 s on 16 vCPUs (AMD EPYC)."]}